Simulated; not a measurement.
{"formula": "YCo2Zn5", "space_group": "Immm", "property": "electric field gradients and quadrupole couplings", "method": {"name": "r²SCAN", "program": "dft", "known_error": "In our tests on 74 crystals, none a known magnet or with a U, 83 quadrupole couplings lay typically 10% from the measured ones, but small ones can be far off, and in four salts with nearly degenerate d orbitals Fe's Mössbauer splittings were mostly 1.6 to 3 times too large."}, "notes": ["The gradients are for atoms at rest. Vzz is the tensor's principal value of largest size. A coupling is the size of eQVzz/h, for the isotope's tabulated quadrupole moment Q (Stone, IAEA, INDC(NDS)-0833, 2021). A site's number counts its element's sites in the structure's order.", "The gradients are those of the magnetic state, whose order, uneven filling of the orbitals or slight distortion can give a site a gradient or an asymmetry that the structure's symmetry forbids. Where it makes a site's atoms differ, the largest is given. An NQR line leaves out the hyperfine field of that order, which would split it.", "The remaining notes are on the crystal's structure and ground state.", "r²SCAN puts the magnetic metals Cr, Fe and Co too low in energy beside many of their compounds, so one that has been made can seem unstable, most of all where that element is among its competing phases.", "r²SCAN can give a metal moments that are too large, or that the real one lacks, and can choose the wrong order."], "caution": "Some of these results are doubtful; see the notes after them.", "values": {"sites": {"Y": {"Vzz_1e21_V_per_m2": 9.95, "asymmetry": 0.41}, "Co": {"Vzz_1e21_V_per_m2": -2.85, "asymmetry": 0.81, "Vzz_axis": "along c (towards a neighbouring Zn)", "isotope": "59Co", "quadrupole_coupling_size_MHz": 29.0, "highest_NQR_line_MHz": 5.77}, "Zn1": {"Vzz_1e21_V_per_m2": -8.25, "asymmetry": 0.25, "isotope": "67Zn", "quadrupole_coupling_size_MHz": 24.3, "highest_NQR_line_MHz": 7.21}, "Zn2": {"Vzz_1e21_V_per_m2": -5.05, "asymmetry": 0.71, "isotope": "67Zn", "quadrupole_coupling_size_MHz": 14.9, "highest_NQR_line_MHz": 4.13}}}, "structure": {"cell": {"a": 3.695, "b": 7.263, "c": 9.379}, "sites": [["Y", "2a", 0, 0, 0], ["Co", "4j", 0.5, 0, 0.2433], ["Zn", "2d", 0.5, 0, 0.5], ["Zn", "8l", 0, 0.1879, 0.3468]], "relaxed_in": "r²SCAN", "starting_structure": "a calculated one from the Alexandria database"}, "ground_state": {"method": "r²SCAN", "program": "dft", "energy_above_hull_meV_per_atom": 156, "magnetic_order": "antiferromagnetic"}, "notes_on_the_results": {"notes": ["By Löwdin's projections, Co's d orbitals hold 8.02 electrons, and dxy + dx²−y² − (dxz + dyz)/2 − dz² is −0.01, with z along the axis of Vzz. These counts move charge from anions to cations, so they compare only between sites with like neighbours, and to about 0.03 electron. A positive imbalance makes Vzz more positive, but uneven p orbitals, which aren't counted, often outweigh it.", "At Y, Zn1 and Zn2, a coarser mesh of k-points may change the gradient by up to a quarter, or by 0.04 × 10²¹ V/m² where it is small.", "Where the asymmetry is near 1, Vzz's sign and axis say little."]}, "run_times": {"this_property": ["r²SCAN single point with electric field gradients, 2 runs (8 atoms, spin-polarised): 2.1 min (3,456 k-points) and 4.1 min (1,728 k-points) on 16 vCPUs.", "r²SCAN single point (8 atoms, 864 k-points, spin-polarised): 54 s on 16 vCPUs (AMD EPYC).", "Together these used 1.9 vCPU-hours."]}}